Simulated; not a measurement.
{"formula": "TiRu3O8", "space_group": "Immm", "property": "dilute substitutional solute", "of": {"solute": "Cu"}, "method": {"name": "r²SCAN supercell, relaxed in a fixed cell and corrected for its strain", "program": "dft", "known_error": "In pure non-magnetic metals, plain r²SCAN missed 22 measured heats of solution by 0.13 eV on average and up to 0.5, 32 changes of volume by 0.6 Å³ and up to 3.8, with transition metals' the worst, and 18 bindings with a vacancy by 0.07 eV and up to 0.2, and all three heats at saturation were 0.3 to 0.7 eV too high; no compound was checked; no magnet was checked in this functional."}, "notes": ["One atom of Cu took the place of one of Ti or Ru or O in an antiferromagnetic supercell of 96 atoms that repeats every 11.0 Å, and the atoms were relaxed in the fixed cell. Each of six unlike sites was calculated.", "No site between the atoms was calculated. Each relaxation kept its starting symmetry, so a lower form with less would have been missed. Zero-point motion and the entropy of vibrations are left out.", "An element's sites are numbered in the order in which the structure lists them.", "The remaining notes are on the crystal's structure and ground state.", "Without a U, r²SCAN can turn an insulating oxide or halide with moments into a metal.", "r²SCAN can give a metal moments that are too large, or that the real one lacks, and can choose the wrong order."], "caution": "The crystal's structure or ground state is in some doubt; see the notes after the results.", "values": {"replaces": "Ti", "heat_of_solution_from_its_element_eV": -0.07, "chemical_potential_of_the_replaced_atom_for_that_heat_from_its_element_eV": -7.78, "heat_of_solution_at_saturation_eV": 0.38, "change_of_volume_Å3_per_solute_atom": -0.6, "solute_moment_μB": 0.7}, "structure": {"cell": {"a": 5.901, "b": 6.562, "c": 6.548}, "sites": [["Ti", "2a", 0, 0, 0], ["Ru", "2b", 0, 0.5, 0.5], ["Ru", "4f", 0.2579, 0.5, 0], ["O", "4g", 0, 0.3082, 0], ["O", "4h", 0, 0.2101, 0.5], ["O", "8m", 0.2402, 0, 0.2002]], "relaxed_in": "r²SCAN", "starting_structure": "an ordered model of a disordered alloy, made by putting other elements into a structure from the Materials Project or the Crystallography Open Database and relaxing it with the learned potential PET-OMat"}, "ground_state": {"method": "r²SCAN", "program": "dft", "energy_above_hull_meV_per_atom": 43, "magnetic_order": "antiferromagnetic", "kind_of_order_is_decided_in_this_method": false}, "notes_on_the_results": {"notes": ["Its heat of solution on Ti is −0.07 eV, counted from fcc Cu (space group Fm-3m), so dissolving it gives off heat. That is for the growth of the host that favours the solute most, with a chemical potential, counted from the element at 0 K, of −7.78 eV for Ti, in equilibrium with O₂ gas at 1000 K and 1 bar and solid RuO₂ from the Materials Project. It would be 0.21 eV on Ru2, 0.34 eV on Ru1, 3.63 eV on O1, 4.48 eV on O3 and 4.63 eV on O2, in the growth that favours each. So those differences aren't site preferences. In a growth in which the host is poorest in Ti, the Cu prefers the site of Ti to that of Ru2 by 0.27 eV. In a growth in which the host is poorest in Ru, the Cu prefers the site of Ti to that of Ru2 by 0.27 eV. In a growth in which the host is poorest in O, the Cu prefers the site of Ti to that of Ru2 by 0.27 eV. At saturation the heat on Ti is 0.38 eV, with chemical potentials, counted from the elements at 0 K, of −0.44 eV for Cu and −7.78 eV for Ti, in equilibrium with O₂ gas at 1000 K and 1 bar, solid RuO₂ from the Materials Project and solid CuO from the Materials Project. The higher that is, the less dissolves. The host lies 43 meV per atom above its competing phases, which set the chemical potentials. Its own atoms' are on average that much higher, and one element's may be several times that, which would shift the heats.", "Relaxing moves the nearest atoms: 6 O by 0.05 Å outwards on average. By the cell's stress and the host's bulk modulus, each atom of Cu would shrink the crystal by 0.6 Å³, or 6% of a mean atom's volume. The Cu has a moment of 0.72 μB. A real solute's may fluctuate or be screened, which this calculation can't show, and its size and heat depend on it. The cell has a net moment of 1.92 μB, along the solute's.", "The remaining notes are on the crystal's structure and ground state.", "The magnetic order is undecided, since the lowest states are too close to rank with confidence.", "The ground state leaves out spin–orbit coupling, which is strong on Ru, and can change or remove the moments, and with them the order and any gap."]}, "run_times": {"this_property": ["Choice of a supercell: 2 s on 16 vCPUs (AMD EPYC).", "r²SCAN single point, 17 runs (spin-polarised): from 30 s (24 atoms, 768 k-points) to 5.8 min (96 atoms, 192 k-points) on 16 vCPUs (AMD EPYC), summing to 30 min.", "r²SCAN single point, 4 runs (96 atoms, 192 k-points, spin-polarised): 6.5 to 11 min each on 32 vCPUs (AMD EPYC), summing to 31 min.", "r²SCAN relaxation in a fixed cell, 12 runs (96 atoms, 16 k-points, spin-polarised): from 82 s (5 steps) to 11 min (23 steps) on 16 vCPUs (AMD EPYC), summing to 40 min.", "Together these used 35 vCPU-hours.", "Its runs, timed or not, include those on the perfect crystal, but not any shared ones behind its elements' energies and its competing phases."]}}